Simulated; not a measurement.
{"formula": "ScGa2Cl5", "space_group": "C2/c", "property": "band gap", "method": {"name": "HSE06, without phonons or spin–orbit coupling, but for the values that name the coupling", "program": "dft", "known_error": "In our tests on 31 oxides and halides of Zn, Cd, Ga, In, Ge, Sn or Sb, HSE06's gap was nearly always narrower than the measured one, by 0.55 eV on average."}, "notes": ["Coordinates of k are in the reciprocal axes of the conventional cell."], "caution": "The crystal's structure or ground state is in some doubt; see the notes after the results.", "structure": {"cell": {"a": 16.075, "b": 6.301, "c": 9.21, "beta": 121.83}, "sites": [["Sc", "4a", 0, 0, 0], ["Ga", "8f", 0.1863, 0.5608, 0.0308], ["Cl", "4e", 0, 0.1667, 0.25], ["Cl", "8f", 0.0785, 0.3226, 0.6629], ["Cl", "8f", 0.1663, 0.1506, 0.1094]], "relaxed_in": "r²SCAN+rVV10", "starting_structure": "a calculated one from the Alexandria database"}, "values": {"band_gap_eV": 3.3, "gap_type": "indirect", "valence_top_at": "Γ", "conduction_bottom_at": "zone-boundary point k = (0.5, 0.5, 0)", "least_direct_gap_eV": 3.34, "least_direct_gap_at": "zone-boundary point k = (0.5, 0.5, 0)", "band_gap_with_spin_orbit_eV": 3.3}, "ground_state": {"method": "r²SCAN+rVV10", "program": "dft", "energy_above_hull_meV_per_atom": 89, "band_gap_eV": 2.57, "magnetic_order": "none"}, "notes_on_the_results": {"notes": ["Spin–orbit coupling doesn't change the gap in r²SCAN on this structure, and so is taken not to change HSE06's.", "The remaining notes are on the crystal's structure and ground state.", "The crystal's relaxation moved far from the starting structure.", "The crystal's strongest bonds, judged by their lengths, formed layers before its relaxation, and now form a three-dimensional network."]}, "run_times": {"this_property": ["HSE06 single point with band energies (16 atoms, 30 k-points, bands at 5 k-points): 40 s on 16 vCPUs (Intel Xeon).", "r²SCAN single point (16 atoms, 24 k-points): 15 s on 4 vCPUs (Intel Xeon).", "r²SCAN single point (16 atoms, 96 k-points): 9 s on 16 vCPUs (Intel Xeon).", "r²SCAN single point with band energies, 2 runs (16 atoms, 24 k-points): 10 s (bands at 29 k-points) and 15 s (bands at 75 k-points) on 16 vCPUs (Intel Xeon).", "r²SCAN+SOC single point with band energies (16 atoms, 24 k-points, with a search for the band edges over many further k-points): 9 s on 16 vCPUs (AMD EPYC).", "Together these used 23 vCPU-minutes.", "Of these, the runs added for a study of the band edges with spin–orbit coupling (methods run: r²SCAN, r²SCAN+SOC) used 12 vCPU-minutes.", "A calculation may also rest on runs that weren't added for it."]}}